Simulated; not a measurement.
{"formula": "SnO2", "space_group": "P4_2/mnm", "property": "the cohesive energy, and the share of it that comes from correlation", "method": {"name": "AFQMC on cohesion, starting from the crystal as relaxed in r²SCAN", "program": "Our DFT code; VASP 6.6.1", "as_run": ["Our DFT code calculated the energy by auxiliary-field quantum Monte Carlo (AFQMC) for the structure that r²SCAN relaxed, in a supercell of 12 atoms at one k-point, with a basis made from PBEsol's orbitals. VASP carried it to the infinite crystal by the random-phase approximation (RPA) on Hartree–Fock orbitals."], "by_quantity": ["cohesive energy: AFQMC"], "in_general": "Auxiliary-field quantum Monte Carlo (AFQMC), without a constraint, in a supercell of up to 168 electrons, carried to the infinite crystal by Hartree–Fock and the random-phase approximation (RPA). It leaves out vibrations and spin–orbit coupling. Our DFT code does the random walk, with harder atomic datasets than a ground state's, at their own cutoff. VASP gives Hartree–Fock and the RPA. Our own scripts choose the supercells, extrapolate in the basis and the k-mesh, and add the parts.", "caveats": ["The error is judged from tests against measurements, the walk's noise and the supercell's shape."]}, "notes": ["Our DFT code calculated the energy by auxiliary-field quantum Monte Carlo (AFQMC) for the structure that r²SCAN relaxed, in a supercell of 12 atoms at one k-point, with a basis made from PBEsol's orbitals. VASP carried it to the infinite crystal by the random-phase approximation (RPA) on Hartree–Fock orbitals.", "All of these leave out spin–orbit coupling, which lowers a free atom of Sn. That would make a measured cohesive energy lower by up to 0.10 eV per atom, which the error doesn't include.", "The error is judged from tests against measurements, the walk's noise and the supercell's shape. Much of it cancels between two forms of one formula, whose corrections have differed by about 0.02 eV per atom in our runs. The walk had 338 orbitals, and was carried to a complete basis by walking with more for each electron in a cell of 6 atoms. The last part of that way is by a rule that we fitted on smaller crystals and free atoms. It adds 0.51 eV per atom to the crystal's energy, which the free atoms' calculated part largely cancels."], "caution": "Some of these results are doubtful; see the notes after them.", "structure": {"cell": {"a": 4.76, "c": 3.201}, "sites": [["Sn", "2a", 0, 0, 0], ["O", "4f", 0.3059, 0.3059, 0]], "relaxed_in": "r²SCAN", "starting_structure": "a measured one from the Crystallography Open Database"}, "values": {"cohesive_energy_by_AFQMC_in_eV_per_atom": 4.89, "correction_by_AFQMC_to_the_cohesive_energy_in_eV_per_atom": 0.04, "share_of_the_cohesive_energy_that_comes_from_correlation_in_%": 45}, "notes_on_the_results": {"notes": ["Cohesive energy by AFQMC: 4.89 ± 0.11 eV per atom, from free atoms that are calculated in the same way, without zero-point motion.", "r²SCAN itself gives 4.85 eV per atom, so the correction by AFQMC is 0.04 ± 0.11.", "That correction is no more than its error, so it doesn't settle whether the two methods disagree.", "On the same structure, Hartree–Fock gives 2.69 eV per atom, and with the RPA's correlation on its orbitals it gives 4.35. The walk adds 0.54 to that, since the RPA overstates the free atoms' correlation more than the crystal's. So correlation gives 45 ± 1% of the cohesive energy.", "The d shell of Sn lies among the outer bands or close under them, so it was walked too, in the crystal and in the free atom."], "on_the_method": {"uncertainty_of_the_calculation": {"cohesive energy": "0.11 eV per atom"}}}, "run_times": {"this_calculation": ["Our DFT code, PBEsol ground state (6 atoms, 36 k-points): 3 s on 4 vCPUs (Intel Xeon).", "Our DFT code, free-projection AFQMC energy with its PBEsol orbitals, 3 runs (1 k-point): from 5.2 min (6 atoms, 52 correlated electrons, 169 orbitals, statistical error of 1.3 meV per atom) to 66 min (12 atoms, 104 correlated electrons, 338 orbitals, statistical error of 1.0 meV per atom) on 32 vCPUs, summing to 84 min."]}}